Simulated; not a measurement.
{"formula": "Sr5MgGa2", "space_group": "I4/mcm", "property": "relaxed structure and formation energy", "method": {"name": "r²SCAN", "program": "dft", "known_error": "On alloys and other crystals with few anions or none in our tests, it missed measured formation enthalpies by 0.05 eV per atom and volumes by 1.5% on average. Its competing phases and elements may have used any of our builds. Put on one zero, their energies agreed within 0.13 meV per atom in nine of ten, but about one magnetic run in fifty ended in another state."}, "notes": ["A learned potential took the relaxation's first steps, and DFT finished it. No distortion of lower symmetry was looked for, except any that an order of spins or orbitals brings, so the crystal may be unstable against one.", "The hull is built from a list of measured and predicted phases of these elements, in the same method. Most of those were relaxed by a learned potential and then loosely by DFT, which in a few left the potential's cell as it was.", "The states at the Fermi level are averaged over about 0.1 eV.", "A label such as Sr1 counts that element's sites, in the structure's order.", "The formation energy is relative to fcc Sr (ferromagnetic in r²SCAN, unlike the real metal; the moments lower that metal by about 8 meV per Sr atom), hcp Mg and α-Ga.", "Our list of phases has no other structure of this formula, so none was compared."], "caution": "Some of these results are doubtful; see the notes after them.", "values": {"formation_energy_eV_per_atom": -0.261, "energy_above_hull_meV_per_atom": 18, "cohesive_energy_eV_per_atom": 2.31, "band_gap_eV": 0.0, "states_at_fermi_level_per_eV_per_atom": 0.86, "unenhanced_sommerfeld_coefficient_mJ_per_K2_per_mol_of_atoms": 2.03, "density_g_per_cm3": 3.24, "volume_Å3_per_atom": 38.54, "magnetic_order": "ferromagnetic", "kind_of_order_is_decided_in_this_method": false, "net_moment_μB_per_formula_unit": 0.05, "dimensions_of_bonding": 3, "is_polar": false, "nearest_neighbours_Å": {"Ga–Ga": 2.52, "Sr–Ga": 3.37, "Sr–Mg": 3.69}, "neighbours": {"Sr1": "4 Ga at 3.49 Å, 8 Sr at 3.91 Å and 2 Mg at 4.24 Å", "Sr2": "3 Ga (2 at 3.37 and 1 at 3.54 Å), 2 Mg at 3.69 Å and 4 Sr (2 at 3.91, 1 at 4.18 and 1 at 4.26 Å)", "Mg": "10 Sr (8 at 3.69 and 2 at 4.24 Å)", "Ga": "1 Ga at 2.52 Å and 8 Sr (4 at 3.37, 2 at 3.49 and 2 at 3.54 Å)"}, "lowest_mixture_of_other_formulas": [{"formula": "Sr8Ga7", "space_group": "P2_13", "share_of_atoms": 0.536, "formation_energy_eV_per_atom": -0.481, "structure_is_from": "the Materials Project"}, {"formula": "Sr", "share_of_atoms": 0.277}, {"formula": "SrMg2", "space_group": "P6_3/mmc", "share_of_atoms": 0.188, "formation_energy_eV_per_atom": -0.111, "structure_is_from": "the Materials Project"}], "energy_above_that_mixture_meV_per_atom": 18}, "structure": {"cell": {"a": 8.526, "c": 16.963}, "sites": [["Sr", "4c", 0, 0, 0], ["Sr", "16l", 0.1734, 0.6734, 0.1368], ["Mg", "4a", 0, 0, 0.25], ["Ga", "8h", 0.3955, 0.8955, 0]], "relaxed_in": "r²SCAN", "before_relaxation": {"source": "a calculated one from the Alexandria database", "space_group": "I4/mcm", "cell": {"a": 8.554, "c": 16.825}, "sites": [["Sr", "4c", 0, 0, 0], ["Sr", "16l", 0.1719, 0.6719, 0.1381], ["Mg", "4a", 0, 0, 0.25], ["Ga", "8h", 0.3925, 0.8925, 0]]}}, "notes_on_the_results": {"notes": ["The relaxed crystal is itself among the listed phases, one from Alexandria.", "The magnetic order is undecided, since a rougher run with opposed spins, which are slight within the atomic spheres, ended near or below parallel spins and wasn't followed up. DFT often gives a metal weak moments that the real one lacks, so this one's may not be real."]}, "run_times": {"relaxation_and_ground_state": ["The learned potential PET-MAD, first guess at the structure, which DFT may not use (16 atoms): 11 s on 4 vCPUs (AMD EPYC).", "r²SCAN single point, 3 runs (16 atoms): from 15 s (75 k-points, light settings) to 62 s (4×4×4 k-mesh, spin-polarised, light settings) on 4 vCPUs (Intel Xeon), summing to 1.9 min.", "r²SCAN single point, 8 runs (spin-polarised, light settings): from 15 s to 93 s (both of those: 16 atoms, 75 k-points) on 16 vCPUs (AMD EPYC), summing to 5.0 min.", "r²SCAN relaxation, 3 runs (16 atoms): from 13 s (147 k-points, 3 steps) to 58 s (75 k-points, spin-polarised, 7 steps) on 16 vCPUs (AMD EPYC), summing to 1.9 min.", "r²SCAN single point with band energies (16 atoms, 147 k-points, bands at 61 k-points, spin-polarised): 50 s on 16 vCPUs (AMD EPYC).", "Together these used 2.2 vCPU-hours."]}}